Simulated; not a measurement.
{"formula": "C7H4AgNO2S2", "space_group": "P2_1/c", "property": "band gap under pressure", "method": {"name": "r²SCAN+rVV10, from cells of slightly less and more volume with the shape and atoms relaxed, at 0 K", "program": "dft", "known_error": "In our tests of r²SCAN on nine mostly stiff crystals without moments, the gap's dE/d ln V was on average 1.0 eV from the measured one and its dE/dP 7 meV per GPa, though a soft crystal's error per GPa can be many times that."}, "notes": ["Its molecules, chains or layers are only weakly bound to one another, so the modulus, and any slope per GPa, is rough.", "The remaining notes are on the crystal's structure and ground state.", "r²SCAN+rVV10 puts Cu's and Ag's filled d levels too high, so such a compound's gap is typically 0.6 to 1.1 eV too narrow, and can close."], "values": {"gap_slope_with_pressure_meV_per_GPa": -109, "gap_slope_with_log_volume_eV": 1.88, "least_direct_gap_slope_with_log_volume_eV": 2.3, "hydrostatic_bulk_modulus_GPa": 17.3}, "structure": {"cell": {"a": 12.676, "b": 7.908, "c": 8.137, "beta": 99.71}, "sites": [["Ag", "4e", 0.0384, 0.1496, 0.0891], ["C", "4e", 0.1575, 0.672, 0.7528], ["C", "4e", 0.2458, 0.7475, 0.8712], ["C", "4e", 0.2715, 0.5831, 0.3986], ["C", "4e", 0.3108, 0.6232, 0.9567], ["C", "4e", 0.3631, 0.5434, 0.512], ["C", "4e", 0.4026, 0.6597, 0.0679], ["C", "4e", 0.4279, 0.6699, 0.5949], ["O", "4e", 0.2078, 0.1589, 0.5137], ["O", "4e", 0.3333, 0.1717, 0.3152], ["N", "4e", 0.1603, 0.5052, 0.7443], ["H", "4e", 0.2227, 0.4847, 0.3311], ["H", "4e", 0.3836, 0.088, 0.0357], ["H", "4e", 0.4539, 0.5617, 0.1308], ["H", "4e", 0.5003, 0.6374, 0.6799], ["S", "4e", 0.0609, 0.7024, 0.1452], ["S", "4e", 0.2575, 0.0748, 0.3893]], "relaxed_in": "r²SCAN+rVV10", "starting_structure": "a measured one from the Crystallography Open Database"}, "ground_state": {"method": "r²SCAN+rVV10", "program": "dft", "energy_above_hull_meV_per_atom": 299, "band_gap_eV": 1.79, "magnetic_order": "none"}, "notes_on_the_results": {"notes": ["With 2% less and more volume (steps of 0.02 in ln V), and the shape and atoms relaxed, the pressure changes by +0.38 and −0.31 GPa, which is a bulk modulus of 17.3 GPa. Each 1% of volume changes a by 0.18%, b by 0.39% and c by 0.43%, and the angles too.", "The r²SCAN+rVV10 gap changes by −38 meV when squeezed and by +37 meV when stretched, so dE/d ln V is 1.88 eV and dE/dP is −108.6 meV per GPa.", "The least direct gap changes by −45 meV when squeezed and by +47 meV when stretched, so its dE/d ln V is 2.30 eV and its dE/dP is −132.8 meV per GPa.", "The remaining notes are on the crystal's structure and ground state.", "Its volume ends 5% smaller than in the measured structure from which it began. The calculation leaves out thermal and zero-point expansion."]}, "run_times": {"this_property": ["r²SCAN+rVV10 relaxation in a fixed cell, 9 runs (68 atoms, 48 k-points): from 30 s (2 steps) to 1.8 min (8 steps) on 16 vCPUs, summing to 8.9 min.", "r²SCAN+rVV10 single point with band energies, 3 runs (68 atoms, 12 k-points): from 19 s (bands at 23 k-points) to 22 s (bands at 22 k-points) on 16 vCPUs (AMD EPYC), summing to 60 s.", "Together these used 2.6 vCPU-hours."]}}